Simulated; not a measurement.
{"formula": "InAl4Sb5", "space_group": "Imm2", "property": "point defect", "of": {"defect": "Sb on Al's site", "site": ["Al", "4d", 0, 0.2021, 0.0005]}, "method": {"name": "HSE06 supercell at one k-point, with the atoms held where r²SCAN+rVV10 left them after a search in PBEsol, and corrected for its size", "program": "VASP 6.6.1, with our DFT code for the band gap and the permittivities, and pydefect 0.10.1 for the correction", "known_error": "This sort of defect wasn't checked systematically, but donors' levels deeper than 0.1 eV were 0.3 eV from measured ones on average, and anion vacancies' 0.5 eV."}, "notes": ["Charges from +2 to 0 were calculated, in a supercell of 50 atoms whose images lie 10.8 Å apart. There, at one mean-value k-point, away from Γ, VASP relaxed nine defect structures with PBEsol, and then, with r²SCAN+rVV10, the best at each charge that the defect held. A relaxation stops, often at its first step in the second functional, once it is predicted to gain under 4 meV more in the first or 8 meV in the second, and that gain is counted. One that runs out of steps may have up to 50 meV left. The size correction (after Kumagai and Oba) uses a static permittivity of 12.3. Of two sites it is on the one that is lowest at a charge of +2, by 0.01 eV in PBEsol. Its other charges were started only there, and on another site its levels may differ.", "Only the nearest neighbours are listed, so longer bonds may be left out.", "The remaining notes are on the crystal's structure and ground state.", "The gap in r²SCAN+rVV10 is typically 20 to 30% too narrow, by our tests.", "With spin–orbit coupling a gap in r²SCAN+rVV10 is usually too narrow, so it needn't be nearer the real one than the gap without."], "caution": "Some of these results are doubtful; see the notes after them.", "values": {"host_band_gap_eV": 1.6, "stable_charges": [2, 1, 0], "further_charges_may_be_stable": true, "transition_levels": [{"charges": "+2/+1", "above_valence_band_eV": 0.42, "below_conduction_band_eV": 1.18}, {"charges": "+1/0", "above_valence_band_eV": 0.79, "below_conduction_band_eV": 0.81}]}, "structure": {"cell": {"a": 4.401, "b": 22.021, "c": 6.23}, "sites": [["In", "2a", 0, 0, 0], ["Al", "4d", 0, 0.2021, 0.0005], ["Al", "4d", 0, 0.3975, 0.9989], ["Sb", "2b", 0, 0.5, 0.2244], ["Sb", "4d", 0, 0.1053, 0.2564], ["Sb", "4d", 0, 0.3, 0.2548]], "relaxed_in": "r²SCAN+rVV10", "starting_structure": "a calculated one, made by putting other elements into a structure from the Materials Project or the Crystallography Open Database and relaxing it with the learned potential PET-OMat"}, "ground_state": {"method": "r²SCAN+rVV10", "program": "our DFT code", "energy_above_hull_meV_per_atom": 3, "magnetic_order": "none"}, "notes_on_the_results": {"notes": ["VASP then ran HSE06 on three of the defect's structures and on the perfect cell, with the atoms held. Those are the states that were stable in r²SCAN or might become so, and the hybrid hasn't tested any other charge. The valence-band top is the perfect cell's highest level, moved by r²SCAN's step from its k-point to the true top, and the gap of 1.6 eV is HSE06's by our DFT code. These values leave out spin–orbit coupling, which narrows the ground state's gap by 0.18 eV.", "As the Fermi level rises through the gap, the defect's charge goes from +2 to +1, then 0. (+2/+1) lies 0.42 eV above the valence-band top and 1.18 eV below the conduction-band bottom. (+1/0) lies 0.79 eV above the valence-band top and 0.81 eV below the conduction-band bottom. No negative state was found to be stable in the gap.", "Counting from the valence-band top, the study from r²SCAN+rVV10's energies, in the same gap, has (+2/+1) at 0.32 eV; (+1/0) at 0.72 eV.", "At a charge of +2, it has 4 Sb at 2.84 to 2.86 Å, where Al had 4 Sb at 2.68 Å. At a charge of +1, with one unpaired electron and 79% of the atoms' spin on five Sb, it has 4 Sb at 2.88 to 2.92 Å, where Al had 4 Sb at 2.68 Å. At a charge of 0, it has 4 Sb at 2.91 to 2.99 Å, where Al had 4 Sb at 2.68 Å.", "No run was made at a negative charge, since the search stops where PBEsol shows no level of the defect's own for more electrons, so such a state isn't ruled out."]}, "run_times": {"this_property": ["Our DFT code, r²SCAN single point, 2 runs (10 atoms): 10 s (25 k-points) and 25 s (120 k-points) on 4 vCPUs (Intel Xeon).", "Our DFT code, r²SCAN single point with band energies, 5 runs (10 atoms): from 6 s (25 k-points, bands at 7 k-points) to 62 s (25 k-points, bands at 63 k-points) on 4 vCPUs, summing to 1.8 min.", "Our DFT code, HSE06 single point with band energies (10 atoms, 64 k-points, bands at 3 k-points): 3.0 min on 16 vCPUs (AMD EPYC).", "Our DFT code, r²SCAN DFPT Γ-point phonons, permittivity and Born charges with their ground state (10 atoms, 80 k-points, 280-point k-mesh for the density and further k-points of its own for the field's response): 2.2 min on 16 vCPUs (AMD EPYC).", "pydefect, finite-size charge corrections, 8 runs: 2 to 3 s each on 4 vCPUs, summing to 21 s.", "Its runs, timed or not, include those on the perfect crystal, and the semilocal search for the defect's structures."]}}